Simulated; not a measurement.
{"formula": "BaY2Ga6", "space_group": "P6/mmm", "property": "plasma frequency and Fermi velocity", "method": {"name": "r²SCAN", "program": "The DFT code and BoltzTraP2 26.3.1", "known_error": "In our tests on 28 metals, its plasma frequencies missed the measured ones by 13% in the median and were mostly too high, most of all in the magnets Fe and FeSn, at 1.7 and 2.6 times the measured."}, "notes": ["BoltzTraP2 interpolated the bands from 231 irreducible k-points. The sums over the Fermi surface are at 300 K, without spin–orbit coupling. The plasma frequency is Drude's, unscreened. All electrons are taken to have one mean free path λ, which isn't calculated. Correlations that make electrons heavier are left out."], "structure": {"cell": {"a": 7.4, "c": 4.423}, "sites": [["Ba", "1a", 0, 0, 0], ["Y", "2c", "1/3", "2/3", 0], ["Ga", "6k", 0.3388, 0, 0.5]], "relaxed_in": "r²SCAN", "starting_structure": "a calculated one from the Alexandria database"}, "values": {"plasma_frequency_eV": 3.42, "rms_fermi_velocity_1e5_m_per_s": 4.75, "resistivity_times_mean_free_path_1e-16_ohm_m2": 22.0, "lowest_plasma_frequency_eV": 3.05, "highest_plasma_frequency_eV": 3.59, "resistivity_times_mean_free_path_along_best_axis_1e-16_ohm_m2": 21.0, "resistivity_times_mean_free_path_along_worst_axis_1e-16_ohm_m2": 24.0}, "ground_state": {"method": "r²SCAN", "program": "dft", "energy_above_hull_meV_per_atom": 81, "magnetic_order": "none"}, "notes_on_the_results": {"notes": ["The plasma frequency is 3.59 eV in the ab plane and 3.05 along c, with a root mean square of 3.42. On their own k-mesh, these sums have 0.46 states per eV and atom at the Fermi level.", "The resistivity times λ is 21.0 × 10⁻¹⁶ Ω m² in the ab plane and 24.0 along c, with a harmonic mean of 22.0."]}, "run_times": {"this_property": ["r²SCAN single point with band energies, 2 runs (9 atoms, 243 k-points): 23 s (bands at 48 k-points) and 34 s (bands at 96 k-points) on 4 vCPUs (Intel Xeon).", "r²SCAN single point with band energies, 3 runs (9 atoms, 243 k-points): from 8 s to 14 s (both of those: bands at 320 k-points) on 16 vCPUs, summing to 31 s.", "BoltzTraP2, band interpolation and Boltzmann transport, 3 runs (9 atoms, 7 bands): from 5 s (48 irreducible k-points) to 7 s (96 irreducible k-points) on 4 vCPUs (AMD EPYC), summing to 18 s.", "Together these used 13 vCPU-minutes."]}}